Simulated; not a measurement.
{"formula": "IrSbP", "space_group": "P2_1/c", "property": "infrared spectrum", "method": {"name": "r²SCAN, from the harmonic vibrations at Γ and the Born charges", "program": "dft", "known_error": "In our tests of r²SCAN on 200 measured infrared and Raman lines of 41 crystals, half of the frequencies were within 1.6% and nine in ten within 7%, soft ones worst, but no intensity was compared with a measurement."}, "notes": ["By symmetry, the optical modes are 9Ag + 9Bg, seen in Raman spectra alone; and 8Au + 7Bu, seen in infrared spectra alone.", "Only a few kinds of bond are examined in naming a mode's motion, so it may also stretch others.", "The lines are at their harmonic, transverse frequencies. Stability away from Γ wasn't calculated. Intensities are areas, averaged over directions and for a mole of the formula as it's written. A relative one has the largest as 100, and is null where symmetry forbids the line. Brackets give the direction of the field that is absorbed. Only the main shares of the kinetic energy are given.", "The values leave out spin–orbit coupling."], "caution": "The crystal's structure or ground state is in some doubt; see the notes after the results.", "structure": {"cell": {"a": 6.246, "b": 6.19, "c": 6.265, "beta": 112.44}, "sites": [["Ir", "4e", 0.2058, 0.0168, 0.2018], ["Sb", "4e", 0.3434, 0.623, 0.1372], ["P", "4e", 0.1487, 0.136, 0.8254]], "relaxed_in": "r²SCAN", "starting_structure": "a calculated one from the Alexandria database"}, "values": {"infrared_active_lines": 15, "strongest_line_cm-1": 324, "its_intensity_km_per_mol": 250, "total_intensity_km_per_mol": 1285, "highest_polar_longitudinal_frequency_cm-1": 429, "lines": [{"frequency_cm-1": 101, "symmetry": "Ag", "relative_intensity": null, "raman_active": true, "kinetic_energy": "Sb 55%, Ir 39%"}, {"frequency_cm-1": 103, "symmetry": "Bg", "relative_intensity": null, "raman_active": true, "kinetic_energy": "Sb 48%, Ir 44%"}, {"frequency_cm-1": 117, "symmetry": "Au (∥ b)", "relative_intensity": 0, "raman_active": false, "kinetic_energy": "Ir 65%, Sb 32%"}, {"frequency_cm-1": 121, "symmetry": "Ag", "relative_intensity": null, "raman_active": true, "kinetic_energy": "Ir 61%, Sb 36%"}, {"frequency_cm-1": 122, "symmetry": "Bg", "relative_intensity": null, "raman_active": true, "kinetic_energy": "Ir 65%, Sb 31%"}, {"frequency_cm-1": 130, "symmetry": "Au (∥ b)", "relative_intensity": 9, "raman_active": false, "kinetic_energy": "Ir 48%, Sb 47%"}, {"frequency_cm-1": 155, "symmetry": "Bu (⊥ b)", "relative_intensity": 1, "raman_active": false, "kinetic_energy": "Ir 83%, Sb 17%"}, {"frequency_cm-1": 161, "symmetry": "Ag", "relative_intensity": null, "raman_active": true, "kinetic_energy": "Sb 66%, Ir 32%"}, {"frequency_cm-1": 162, "symmetry": "Bg", "relative_intensity": null, "raman_active": true, "kinetic_energy": "Sb 69%, Ir 28%"}, {"frequency_cm-1": 166, "symmetry": "Au (∥ b)", "relative_intensity": 12, "raman_active": false, "kinetic_energy": "Ir 55%, Sb 43%"}, {"frequency_cm-1": 169, "symmetry": "Bu (⊥ b)", "relative_intensity": 60, "raman_active": false, "kinetic_energy": "Sb 59%, Ir 39%"}, {"frequency_cm-1": 176, "symmetry": "Ag", "relative_intensity": null, "raman_active": true, "kinetic_energy": "Sb 57%, Ir 38%"}, {"frequency_cm-1": 180, "symmetry": "Bg", "relative_intensity": null, "raman_active": true, "kinetic_energy": "Sb 51%, Ir 47%"}, {"frequency_cm-1": 180, "symmetry": "Ag", "relative_intensity": null, "raman_active": true, "kinetic_energy": "Ir 61%, Sb 39%"}, {"frequency_cm-1": 182, "symmetry": "Au (∥ b)", "relative_intensity": 16, "raman_active": false, "kinetic_energy": "Sb 65%, Ir 34%"}, {"frequency_cm-1": 184, "symmetry": "Bu (⊥ b)", "relative_intensity": 53, "raman_active": false, "kinetic_energy": "Sb 73%, Ir 26%"}, {"frequency_cm-1": 189, "symmetry": "Bg", "relative_intensity": null, "raman_active": true, "kinetic_energy": "Ir 68%, Sb 30%"}, {"frequency_cm-1": 196, "symmetry": "Au (∥ b)", "relative_intensity": 34, "raman_active": false, "kinetic_energy": "Sb 67%, Ir 31%"}, {"frequency_cm-1": 196, "symmetry": "Bu (⊥ b)", "relative_intensity": 52, "raman_active": false, "kinetic_energy": "Sb 72%, Ir 28%"}, {"frequency_cm-1": 207, "symmetry": "Ag", "relative_intensity": null, "raman_active": true, "kinetic_energy": "Ir 59%, Sb 39%"}, {"frequency_cm-1": 217, "symmetry": "Bg", "relative_intensity": null, "raman_active": true, "kinetic_energy": "Sb 58%, Ir 42%"}, {"frequency_cm-1": 300, "symmetry": "Ag", "relative_intensity": null, "raman_active": true, "kinetic_energy": "P 91%", "motion": "stretches Ir–P"}, {"frequency_cm-1": 306, "symmetry": "Bg", "relative_intensity": null, "raman_active": true, "kinetic_energy": "P 93%", "motion": "stretches Ir–P"}, {"frequency_cm-1": 323, "symmetry": "Au (∥ b)", "relative_intensity": 6, "raman_active": false, "kinetic_energy": "P 94%", "motion": "stretches Ir–P"}, {"frequency_cm-1": 324, "symmetry": "Bu (⊥ b)", "relative_intensity": 100, "raman_active": false, "kinetic_energy": "P 91%", "motion": "stretches Ir–P"}, {"frequency_cm-1": 353, "symmetry": "Ag", "relative_intensity": null, "raman_active": true, "kinetic_energy": "P 93%"}, {"frequency_cm-1": 362, "symmetry": "Au (∥ b)", "relative_intensity": 53, "raman_active": false, "kinetic_energy": "P 91%"}, {"frequency_cm-1": 369, "symmetry": "Bu (⊥ b)", "relative_intensity": 35, "raman_active": false, "kinetic_energy": "P 94%"}, {"frequency_cm-1": 383, "symmetry": "Bg", "relative_intensity": null, "raman_active": true, "kinetic_energy": "P 91%"}, {"frequency_cm-1": 408, "symmetry": "Ag", "relative_intensity": null, "raman_active": true, "kinetic_energy": "P 97%", "motion": "stretches Ir–P"}, {"frequency_cm-1": 415, "symmetry": "Au (∥ b)", "relative_intensity": 19, "raman_active": false, "kinetic_energy": "P 94%", "motion": "stretches Ir–P"}, {"frequency_cm-1": 418, "symmetry": "Bu (⊥ b)", "relative_intensity": 62, "raman_active": false, "kinetic_energy": "P 94%", "motion": "stretches Ir–P"}, {"frequency_cm-1": 461, "symmetry": "Bg", "relative_intensity": null, "raman_active": true, "kinetic_energy": "P 97%", "motion": "stretches Ir–P"}]}, "ground_state": {"method": "r²SCAN", "program": "dft", "energy_above_hull_meV_per_atom": 0, "magnetic_order": "none"}, "notes_on_the_results": {"notes": ["The Born charges, as means over directions and each element's atoms, are −5.47 for Ir, 2.95 for Sb and 2.52 for P.", "The remaining notes are on the crystal's structure and ground state.", "Without spin–orbit coupling, a narrow gap in r²SCAN of a compound of Sb, Te, Hg or Tl can be too wide as well as too narrow."]}, "run_times": {"this_property": ["r²SCAN DFPT Γ-point phonons, permittivity and Born charges with their ground state (12 atoms, 5×5×5 k-mesh, further k-points of its own for the field's response): 1.9 min on 16 vCPUs (AMD EPYC)."]}}